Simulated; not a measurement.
{"formula": "IrCuB", "space_group": "Fdd2", "property": "Seebeck coefficient against doping and temperature", "of": {"carriers": "electrons"}, "method": {"name": "Boltzmann equation at a constant relaxation time, on HSE06's bands with spin–orbit coupling, as our own script fitted them to its levels and r²SCAN's", "program": "The DFT code and BoltzTraP2 26.3.1", "known_error": "In our tests on five undoped semimetals at 300 K, it had the wrong sign in two, and missed the measured coefficients by 8 to 79 μV/K, while it gave another, Fe₂VAl, a false gap of about 1 eV. In later tests with the DFT code on ScAs and WSi₂, whose bands overlap by over 1 eV, it had the right signs, and missed their small coefficients by up to 7 μV/K. Our only test on a doped crystal whose bands overlap by over 0.1 eV in r²SCAN was Cu₃SbSe₄, which is really a semiconductor, and there it missed measured coefficients by up to 370 μV/K."}, "notes": ["Each mass is that of one parabolic band with as many electrons and the same conductivity or Seebeck coefficient. Those are of the electrons alone, and count the undoped crystal's own among them.", "The values without an axis are for grains of all orientations side by side.", "While one sign of carrier conducts, the coefficient depends on how the relaxation time changes with energy, and not on its length. The second set of values has scattering in proportion to the density of states, which in doped crystals missed measurements by more, nearly always falling short, and sometimes had the wrong sign. Among undoped semimetals it had the measured sign in CoSi, NbP, NbAs, TaAs and ScAs, but on r²SCAN's bands not in Fe₂VAl.", "Doping only moves the Fermi level in the static crystal's bands, which is crude at 10²¹ per cm³. Phonon drag and polarons are left out, and whether the crystal can be so doped or so heated isn't calculated."], "caution": "Some of these results are doubtful; see the notes after them.", "structure": {"cell": {"a": 8.678, "b": 9.938, "c": 6.507}, "sites": [["Ir", "16b", 0.0156, 0.1369, 0], ["Cu", "16b", 0.0853, 0.1145, 0.5873], ["B", "16b", 0.0594, 0.2322, 0.2734]], "relaxed_in": "r²SCAN", "starting_structure": "a measured one from the Crystallography Open Database"}, "values": {"seebeck_coefficient_microvolt_per_K": null}, "ground_state": {"method": "r²SCAN", "program": "dft", "energy_above_hull_meV_per_atom": 0, "magnetic_order": "none"}, "notes_on_the_results": {"notes": ["The interpolation misses further points by about 15 meV, which is more than our check allows. So the figures are only a guide, and aren't counted as this crystal's values.", "The bands are r²SCAN's, corrected by a fit to HSE06's own levels at 62 k-points. Near the edges the fit misses a point that is left out of it by about 28 meV, on average.", "The bands have an overlap of 0.75 eV, against an overlap of 0.67 eV in r²SCAN with spin–orbit coupling. A narrow gap or an overlap can change much with the method, and these results with it. HSE06 was made self-consistent on a thin k-mesh, which can widen a narrow gap by about 0.05 eV.", "Within 0.3 eV of their bottom, the conduction bands have minima at a point near k = (0.62, 0, 0) (2 valleys, with one spin) and at a point near k = (0.64, 0, 0) (2 valleys, with one spin, 0.05 eV higher). Here k is in the reciprocal axes of the conventional cell. Valleys with a barrier of under 15 meV between them count as one. Where the coupling parts the spins, a valley that is named for a point may lie beside it.", "BoltzTraP2 interpolated the bands from 836 k-points that symmetry leaves distinct, and misses further points in and around the overlap by about 15 meV.", "If the real crystal has a gap, even HSE06 may leave it too narrow or closed, since the structure was relaxed without one, which can move the bonds that set it.", "The undoped crystal's own electrons and holes change the coefficient by 10 μV/K or more up to 10²¹ per cm³ at 300 K, up to 10²¹ at 600 K and up to 10²¹ at 900 K, and the second set's often at heavier doping and lower temperature too. Those values, of which some even have their sign reversed, hang on the overlap, and on giving electrons and holes the same relaxation time.", "The undoped values hang on the overlap, and the coefficient above all on the assumption that electrons and holes have the same relaxation time.", "The highest power factor is sought among the dopings of 10¹⁷ to 10²¹ per cm³ that give the coefficient the carriers' own sign, and leave the Fermi level within 0.5 eV of the overlap. At 300, 600 and 900 K it is still rising at one of those limits. At 300, 600 and 900 K its coefficient is under 100 μV/K in size, so the carriers' own conduction of heat would leave a poor thermoelectric."]}, "run_times": {"this_property": ["r²SCAN+SOC single point with band energies, 15 runs (12 atoms, 8×8×8 k-mesh): from 53 s (bands at 8 k-points) to 1.7 min (bands at 21 k-points) on 16 vCPUs, summing to 18 min.", "Gaussian-process model of a hybrid's correction to the bands, 5 runs: 4 to 5 s each on 4 vCPUs (AMD EPYC), summing to 21 s.", "HSE06+SOC single point with band energies, 4 runs (12 atoms, 3×3×3 k-mesh, light settings): from 6.2 min to 8.2 min (both of those: bands at 12 k-points) on 16 vCPUs (AMD EPYC), summing to 29 min.", "BoltzTraP2, band interpolation and Boltzmann transport (12 atoms, 18 bands, 836 irreducible k-points): 41 s on 4 vCPUs (AMD EPYC).", "BoltzTraP2, band interpolation and search for valleys (12 atoms, 18 bands, 836 irreducible k-points): 28 s on 4 vCPUs (AMD EPYC).", "Together these used 13 vCPU-hours."]}}